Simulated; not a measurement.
{"formula": "Ti2V2O7", "space_group": "P1", "property": "magnetic ground state among collinear orders", "method": {"name": "r²SCAN+U (U = 1.4 eV on Ti and 1 eV on V)", "program": "dft", "known_error": "On oxides and halides with a U in our tests, it told rightly whether a magnet has a net moment or is an antiferromagnet in 158 of 184, missed measured ordered moments by 0.3 μB on average, and gave an order to 10 of 11 that really have none. Its competing phases and elements may have used one too. Put on one zero, their energies agreed within 0.13 meV per atom in nine of ten, but about one magnetic run in fifty ended in another state."}, "notes": ["The moments are spins alone, and a site's is that within a sphere whose radius is about 0.4 of its atom's shortest bond.", "A label such as Ti1 counts that element's sites, in the structure's order.", "In our tests on oxides, the gap in r²SCAN with a U missed measured ones by 0.5 eV on average, and was about as often too wide as too narrow.", "With a U, an order of the d orbitals can distort a crystal far more than it really does."], "caution": "Some of these results are doubtful; see the notes after them.", "structure": {"cell": {"a": 5.086, "b": 5.223, "c": 5.331, "alpha": 103.14, "beta": 103.51, "gamma": 92.72}, "sites": [["Ti", "1a", 0, 0, 0], ["Ti", "1a", 0.0188, 0.2503, 0.5436], ["V", "1a", 0.4654, 0.8149, 0.5677], ["V", "1a", 0.5639, 0.4347, 0.9595], ["O", "1a", 0.1564, 0.9667, 0.3453], ["O", "1a", 0.2721, 0.5358, 0.6795], ["O", "1a", 0.2752, 0.1013, 0.8558], ["O", "1a", 0.5174, 0.6393, 0.2585], ["O", "1a", 0.7404, 0.1508, 0.6942], ["O", "1a", 0.7805, 0.699, 0.8377], ["O", "1a", 0.8527, 0.2796, 0.2024]], "relaxed_in": "r²SCAN+U (U = 1.4 eV on Ti and 1 eV on V)", "starting_structure": "a calculated one from the Alexandria database"}, "values": {"magnetic_order": "ferromagnetic", "kind_of_order_is_decided_in_this_method": false, "net_moment_μB_per_formula_unit": 4.0, "magnetisation_T": 0.35, "site_moments_μB": {"Ti1": 0.06, "Ti2": 0.06, "V2": 1.42, "V1": 1.44, "O4": -0.23}, "list_of_orders": [{"order": "spins opposed in none of the V1–V2 pairs at 3.17 Å, all at 3.37 Å, none at 3.55 Å, none at 4.97 Å and none at 5.90 Å", "energy_meV_per_magnetic_atom": -0.2}, {"order": "parallel spins", "energy_meV_per_magnetic_atom": 0}, {"order": "spins opposed in none of the V1–V2 pairs at 3.17 Å, all at 3.37 Å, none at 3.55 Å, all at 4.97 Å and all at 5.90 Å", "energy_meV_per_magnetic_atom": 2.0}, {"order": "spins opposed in none of the V1–V2 pairs at 3.17 Å, none at 3.37 Å, none at 3.55 Å, all at 4.97 Å and all at 5.90 Å", "energy_meV_per_magnetic_atom": 2.1}, {"order": "spins opposed in none of the V1–V2 pairs at 3.17 Å, all at 3.37 Å, all at 3.55 Å, none at 4.97 Å and all at 5.90 Å", "energy_meV_per_magnetic_atom": 154}]}, "ground_state": {"method": "r²SCAN+U", "program": "dft", "energy_above_hull_meV_per_atom": 86}, "notes_on_the_results": {"notes": ["By their coarse meshes of k-points, the list's energies can be several meV off.", "The crystal's relaxation began in space group P-1 with 11 atoms in the primitive cell, and didn't keep that symmetry.", "The magnetic order is undecided, since the lowest states are too close to rank with confidence. One of them has opposed spins and no net moment, and the values are for another. The pairs that O bridges at over 140° are V–O–V at 3.55 Å (174°).", "No state is clearly lower than this one, of those found from 20 collinear starts. The list's distances and energies, per V, are from rougher runs with fewer k-points, on the structure relaxed from parallel spins. With the two compared states relaxed and with the full k-points, the best other state lies 0.2 meV per V lower. That is so slight that parallel spins are shown by convention. The gap depends on the order: in r²SCAN+U and on the same k-points, another state, with opposed spins and no net moment, has a gap that is 0.15 eV wider. The list leaves out further states, from +3.2 up.", "The electrons with a U may settle in several states, and this is the lowest that a search found in this cell. The orbitals with a U have less symmetry than the starting structure, and the atoms were free to follow."]}}